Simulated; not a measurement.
{"formula": "Ce2CrRhP2O2", "space_group": "P-4m2", "property": "relaxed structure and formation energy", "method": {"name": "r²SCAN", "program": "dft", "known_error": "On magnetic metals in our tests, it missed measured formation enthalpies by 0.08 eV per atom and volumes by 2% on average. Its competing phases and elements may have used any of our builds. Put on one zero, their energies agreed within 0.13 meV per atom in nine of ten, but about one magnetic run in fifty ended in another state."}, "notes": ["A learned potential took the relaxation's first steps, and DFT finished it. No distortion of lower symmetry was looked for, except any that an order of spins or orbitals brings, so the crystal may be unstable against one.", "The hull is built from a list of measured and predicted phases of these elements, in the same method. Most of those were relaxed by a learned potential and then loosely by DFT, which in a few left the potential's cell as it was.", "In our tests the cohesive energies of 22 transition metals missed by 0.4 eV per atom on average, and a compound carries its elements' errors in proportion.", "The states at the Fermi level are averaged over about 0.1 eV.", "A label such as O1 counts that element's sites, in the structure's order.", "Our list of phases has no other structure of this formula, so none was compared.", "r²SCAN leaves the 4f electron of trivalent Ce at the Fermi level, which can make an insulator a metal. A partly filled 4f shell has several states in r²SCAN, and a calculation can end in one that is up to 0.1 eV per atom above the lowest.", "r²SCAN can give a metal moments that are too large, or that the real one lacks, and can choose the wrong order.", "The moment on Ce is the spin alone, without the orbital moment, which opposes the spin and is usually larger."], "caution": "Some of these results are doubtful; see the notes after them.", "structure": {"cell": {"a": 3.948, "c": 8.366}, "sites": [["Ce", "2g", 0, 0.5, 0.3517], ["Cr", "1a", 0, 0, 0], ["Rh", "1b", 0.5, 0.5, 0], ["P", "2g", 0, 0.5, 0.8457], ["O", "1c", 0.5, 0.5, 0.5], ["O", "1d", 0, 0, 0.5]], "relaxed_in": "r²SCAN", "before_relaxation": {"source": "a calculated one from the Open Quantum Materials Database", "space_group": "P-4m2", "cell": {"a": 4.063, "c": 8.536}, "sites": [["Ce", "2g", 0, 0.5, 0.3556], ["Cr", "1a", 0, 0, 0], ["Rh", "1b", 0.5, 0.5, 0], ["P", "2g", 0, 0.5, 0.8486], ["O", "1c", 0.5, 0.5, 0.5], ["O", "1d", 0, 0, 0.5]]}}, "values": {"formation_energy_eV_per_atom": -2.188, "energy_above_hull_meV_per_atom": 0, "cohesive_energy_eV_per_atom": 5.85, "band_gap_eV": 0.0, "states_at_fermi_level_per_eV_per_atom": 0.68, "unenhanced_sommerfeld_coefficient_mJ_per_K2_per_mol_of_atoms": 1.6, "density_g_per_cm3": 6.74, "volume_Å3_per_atom": 16.3, "magnetic_order": "ferrimagnetic", "kind_of_order_is_decided_in_this_method": false, "net_moment_μB_per_formula_unit": 1.9, "dimensions_of_bonding": 3, "is_polar": false, "nearest_neighbours_Å": {"Ce–O": 2.33, "Cr–P": 2.36, "Rh–P": 2.36}, "neighbours": {"Ce": "4 O at 2.33 Å, 4 P at 3.24 Å, 2 Cr at 3.54 Å and 2 Rh at 3.54 Å", "Cr": "4 P at 2.36 Å and 4 Rh at 2.79 Å [CrP₄ tetrahedron, angles 107 to 114°]", "Rh": "4 P at 2.36 Å, 4 Cr at 2.79 Å and 4 Ce at 3.54 Å [RhP₄ tetrahedron, angles 107 to 114°]", "P": "2 Cr at 2.36 Å, 2 Rh at 2.36 Å and 4 Ce at 3.24 Å", "O1": "4 Ce at 2.33 Å", "O2": "4 Ce at 2.33 Å"}, "shortest_distances_of_other_pairs_Å": {"Ce–Ce": 3.74, "Cr–Cr": 3.95, "Rh–Rh": 3.95}, "lowest_mixture_of_other_formulas": [{"formula": "CeCrPO", "space_group": "P4/nmm", "share_of_atoms": 0.5, "formation_energy_eV_per_atom": -2.087, "structure_is_from": "OQMD"}, {"formula": "CeRhPO", "space_group": "P4/nmm", "share_of_atoms": 0.5, "formation_energy_eV_per_atom": -2.24, "structure_is_from": "Alexandria"}], "energy_above_that_mixture_meV_per_atom": -25}, "notes_on_the_results": {"notes": ["Through its 4 P and 4 O, Ce shares faces with 4 Ce, edges with 4 Ce, 2 Cr and 2 Rh, and corners with 4 Ce, 4 Cr and 4 Rh. Through its 4 P, Cr shares edges with 4 Ce and 4 Rh, and corners with 8 Ce and 4 Cr (Cr–P–Cr 114°). Through its 4 P, Rh shares edges with 4 Ce and 4 Cr, and corners with 8 Ce and 4 Rh (Rh–P–Rh 114°).", "The formation energy is relative to fcc Ce, antiferromagnetic bcc Cr, fcc Rh, black P (measured enthalpies usually start from red P or else from white P, which lies higher) and O₂ molecules.", "The magnetic order is undecided, since the lowest states are too close to rank with confidence.", "In its magnetic order, a distortion shifts atoms by up to 0.02 Å, which is averaged out in the structure that is given."]}, "run_times": {"relaxation_and_ground_state": ["The learned potential PET-OMat, first guess at the structure, which DFT may not use (8 atoms): 10 s on 4 vCPUs (Intel Xeon).", "r²SCAN single point, 2 runs (8 atoms, spin-polarised): 98 s (72 k-points) and 1.8 min (384 k-points, light settings) on 4 vCPUs (Intel Xeon).", "r²SCAN single point, 3 runs (16 atoms, spin-polarised, light settings): from 50 s (192 k-points) to 3.0 min (250 k-points) on 16 vCPUs, summing to 4.8 min.", "r²SCAN relaxation, 2 runs (8 atoms, 294 k-points, spin-polarised): 13 s (8 steps) and 35 s (5 steps) on 16 vCPUs.", "r²SCAN single point, 7 runs (8 atoms): from 17 s (384 k-points, light settings) to 49 s (384 k-points, spin-polarised, light settings) on 4 vCPUs (Intel Xeon), summing to 4.1 min.", "r²SCAN single point, 4 runs (spin-polarised): from 7 s (16 atoms, 196 k-points, light settings) to 69 s (16 atoms, 192 k-points, light settings) on 16 vCPUs, summing to 99 s.", "r²SCAN single point with band energies (8 atoms, 648 k-points, bands at 296 k-points, spin-polarised): 20 s on 16 vCPUs (AMD EPYC).", "Together these used 2.5 vCPU-hours."]}}